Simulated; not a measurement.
{"formula": "LuNi", "space_group": "Pnma", "property": "relaxed structure and ground state", "method": {"name": "OFR2", "program": "VASP 6.6.1", "in_general": "The crystal is relaxed with density functional theory in VASP, a plane-wave PAW code, using OFR2, a meta-GGA functional that takes the density's Laplacian in place of the orbitals' kinetic energy, with spin. DFT starts from a learned potential's guess (PET-MAD or PET-OMat) where that lies near the starting structure, and from the starting structure too where the guess goes far. A few collinear magnetic orders are tried wherever a moment survives, and the relaxation keeps the starting symmetry unless such an order lowers it. All this is at 0 K, for perfectly ordered crystals, without zero-point energy, spin–orbit coupling, a Hubbard U or long-range dispersion forces. VASP gives the energies, forces and stresses, and our own optimiser moves the atoms and the cell, with the stress corrected for the finite cutoff. In our tests 14 of 17 magnets with up to four atoms gave a result, for 4 to 38 core-hours each, and most larger ones hadn't after three hours on 16 CPUs. Its stress missed its energy's slope by enough to move the volumes of elemental H, Mn and Fe by 4 to 5%, and its forces on Zr were noisy by up to 0.08 eV/Å. Two elements that it doesn't take here converged in it to energies that seem too low by over 0.1 eV per atom, and a compound could do the same.", "caveats": ["In our tests this functional took one or more elements, which it isn't run on, to energies that seem too low by over 0.1 eV per atom. A compound could do the same."]}, "values": {"volume_Å3_per_atom": 18.1, "density_g_per_cm3": 10.72, "formation_energy_eV_per_atom": -0.481, "band_gap_eV": 0.0, "magnetic_order": "none"}, "structure": {"cell": {"a": 6.869, "b": 3.997, "c": 5.274}, "sites": [["Lu", "4c", 0.1794, 0.25, 0.1312], ["Ni", "4c", 0.0368, 0.25, 0.6261]], "relaxed_in": "OFR2", "starting_structure": "a calculated one from the Materials Project", "before_relaxation": {"space_group": "Pnma", "cell": {"a": 6.887, "b": 4.015, "c": 5.297}, "sites": [["Lu", "4c", 0.1798, 0.25, 0.1321], ["Ni", "4c", 0.0355, 0.25, 0.626]]}}, "notes_on_the_results": {"notes": ["Relaxed LuNi: space group Pnma, 8 atoms in the primitive cell, 18.10 Å³ per atom, 10.72 g/cm³", "Neighbours: Lu has 7 Ni (3 at 2.79, 3 at 2.80 and 1 at 2.84 Å) and 6 Lu (4 at 3.45 and 2 at 3.46 Å). Ni has 2 Ni at 2.45 Å (109° apart) and 7 Lu (3 at 2.79, 3 at 2.80 and 1 at 2.84 Å).", "Formation energy: −0.481 eV per atom, from hcp Lu (space group P6_3/mmc) and ferromagnetic fcc Ni (space group Fm-3m).", "Magnetism: no moments. No lower state came from starting with parallel or opposed spins.", "Band gap (OFR2): none, so it is a metal. The density of states at the Fermi level, averaged over about 0.1 eV, is 0.61 per eV per atom."]}, "run_times": {"this_calculation": ["VASP, OFR2 single point, 3 runs (8 atoms, light settings): from 5.5 min (36 k-points, spin-polarised) to 7.1 min (160 k-points) on 4 vCPUs, summing to 19 min.", "VASP, OFR2 single point, 9 runs: from 4.5 min (8 atoms, 160 k-points, spin-polarised, light settings) to 24 min (16 atoms, 105 k-points, spin-polarised, light settings) on 16 vCPUs, summing to 92 min.", "The learned potential PET-OMat, finite-difference Hessian to precondition DFT's relaxation, 2 runs (8 atoms): 7 to 12 s each on 4 vCPUs.", "VASP, OFR2 relaxation, 2 runs (8 atoms): 11 min (300 k-points, 3 steps) and 17 min (120 k-points, 5 steps) on 16 vCPUs.", "VASP, OFR2 single point with band energies (8 atoms, 280 k-points, bands at 170 k-points): 16 min on 16 vCPUs (Intel Xeon).", "Together these used 38 vCPU-hours."]}}